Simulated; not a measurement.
{"series": "Rh adatoms on α-quartz SiO₂(0001), with different endings", "what_changes": "the surface's ending", "about": "These values are gathered from the members' own records, and the series may have further members that aren't given here. A pair of members is compared in the methods that have both. The methods disagree on it if two put it in opposite orders, each by more than any stated margin, and it's otherwise too close to tell if one is within that margin. Signs are counted likewise. A percentage is null where the mean size is within the margin. Agreement between methods doesn't show that they're right.", "quantities": [{"quantity": "adsorption energy, in eV", "methods_and_checks": ["Plane-wave PAW in the DFT code. Sites and paths were searched on a learned potential that was corrected to each member's first method, and were converged in every semilocal one, while any hybrid's values are single points. An adsorption energy is from the clean slab and the free atom, and is negative where the atom binds. Against 26 measured adsorption energies of metal atoms, nearly all on metals, r²SCAN+rVV10's median error is 26% (0.53 eV; always guessing the measured median gives 15%), and it binds too strongly in 21. That misses our mark of 10%."], "members": [{"member": "bare α-quartz SiO₂(0001), closed by siloxane bridges", "note": "Its own record lists a doubt, and the adatom is only metastable on the surface.", "PBEsol": -1.317}, {"member": "α-quartz SiO₂(0001) with 9.7 geminal silanols per nm²", "note": "Its own record lists a doubt. Its lowest site has opened a bond of the surface's caps.", "r²SCAN+rVV10": -2.309, "rev-vdW-DF2": -2.41, "PBEsol": -2.845, "HSE06+D3(BJ)": -1.888}]}]}